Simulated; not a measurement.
{"film": "amorphous In–Ga–Zn oxide (In:Ga:Zn = 3:1:2)", "defect": "an oxygen vacancy", "method": "Plane-wave PAW DFT in VASP 6.6.1, with the potentials In_d, Ga_d_GW, Zn, O and H, at 450 eV, in a periodic amorphous cell of about 72 metal atoms, made self-consistent at the one k-point (¼, ¼, ¼). Each run begins with a rough one in PBEsol, which in a charged cell gives a BRMIX warning, as it starts from neutral atoms. Every run is a single point at a structure that r²SCAN relaxed in our DFT code, in a cell that a learned potential had quenched. A defect's structure is a minimum from a search about one site. It needn't be the lowest there, nor its charge the stable one. The cell has one defect for about 100 O, and a uniform background cancels any charge. Its O are matched to the perfect film's by the least movement, which also names any vacant site, and a distance from the defect is from the nearest of that site and its H. r²SCAN and LAK are meta-GGAs, and HSE06 is a screened hybrid. A quadrupole coupling, as NMR sees it, is C_Q = eQV_zz/h, where V_zz is the largest principal value in size of the electric field gradient at the nucleus, with the atoms at rest and no spin. η is that tensor's asymmetry, from 0 to 1, and near 1 the sign of C_Q means little. Q is 2.85783 for ²H, −25.58 for ¹⁷O, 772 for ¹¹⁵In, 107 for ⁷¹Ga and 122 for ⁶⁷Zn, in mb (Pyykkö, Mol. Phys. 116, 1328, 2018), the last good to 8%. The cores are frozen, so their polarisation is left out. The atoms described are any H, any hydroxyl's O, the nearest metal to any H on metal and, where electrons are trapped, the nearby metal or pair of metals whose spheres gain most s electrons in r²SCAN. Beside an H, those must also match the metals that hold the electrons in our DFT code. If that leaves no O or no metal, the most changed one is added, which is that within 4 Å whose 1s level the defect moves most, up or down. In, Ga and Zn count as bonded to O within 2.65, 2.35 and 2.5 Å, and to H within 2.45, 2.2 and 2.25, and H to O within 1.3.", "film's_making": "The film is modelled by 7 cubic, periodic and stoichiometric cells of 168 atoms, with no surface and no hydrogen of their own. A learned potential cooled each from a melt, at 10 K/ps from 1,900 to 700 K, at no pressure. 1 more of this film's cells was dropped for beginning to crystallise. r²SCAN relaxed the cells to zero pressure, though a cube keeps a shear stress of about 1 GPa, and aged them: it put a vacancy (neutral, and +2) or a proton at each O, or a hydride beside each metal atom, relaxed, undid that and relaxed again, and kept any form that was over 0.04 eV lower with no O–O or metal–metal bond. A wider search can still find lower ones. A sputtered or ALD film isn't made so, and its structure may differ.", "known_errors": "Against PySCF's r²SCAN with all electrons in 11 small molecules, the gradients at In, Ga and Zn were on average 10 to 12% too small with the usual potentials, and 2 to 4% with semicore ones, which free the next s and p shells. With either they were about 4% too small at O, and 3% too large at H. In four cells of amorphous InGaZnO₄, semicore potentials raised In's by 10%, Ga's by 9% and Zn's by 4%. No value here is corrected for that. In five defects' cells with the usual potentials, a cutoff of 600 eV or four k-points moved an element's in r²SCAN by under 1% on average. No larger cell was tried, and no second code has repeated a film.", "lab_check": "Against seven measured couplings of Zn, Ga and O in crystalline oxides and hydroxides, r²SCAN's median miss was 20%, which misses our bar of 15%, LAK's 20% and HSE06's 18%. r²SCAN's were 20 to 26% too small at three Ga, 43% at the one Zn, and up to 17% too large at three O. With semicore potentials, which we tried afterwards, its median miss was 18%. We found none at In or H, or in a film.", "series": "Quadrupole couplings: oxygen vacancies in amorphous In–Ga–Zn oxide (In:Ga:Zn = 3:1:2)", "cell": {"name": "cell 2, site 148", "atoms_with_no_defect": "In36 Ga12 Zn24 O96", "side_Å": 12.87, "film's_density_g/cm³": 6.19}, "charge": "+2", "metals_about_the_vacant_site_in_the_perfect_film": "In2Ga", "atoms_within_4_Å_of_the_defect_or_described_below,_by_their_numbers_in_this_cell,_xyz_in_Å": "the vacant site: 0.00 0.00 0.00; O 144: 1.77 1.23 0.14; In 6: 0.25 -1.98 0.84; In 11: -1.66 1.67 -0.71; O 165: 1.78 -1.71 -0.64; O 163: -1.91 1.28 1.44; O 91: -2.64 -0.18 -0.84; Ga 37: 2.40 0.47 1.71; O 93: -0.72 -1.13 2.76; O 125: -1.71 -2.49 0.61; O 123: 1.90 -1.29 2.06; Ga 43: -0.92 0.72 2.86; O 119: 0.88 1.05 2.79; In 21: 3.08 0.21 -1.11; Zn 61: 1.31 3.13 0.26; Zn 51: -2.03 -1.51 -2.29; O 159: -0.58 3.37 -0.08; O 99: -1.12 -0.23 -3.33; Zn 55: -3.38 -0.11 1.01; O 166: -1.40 2.60 -2.59; O 128: 2.41 0.78 -3.09", "about_this_form": ["The perfect film here is a lower form of the cell, to which the search for this defect led.", "The film doesn't go back once this defect is undone, so its changes include a lasting rearrangement."], "nuclei": [{"nucleus": "¹⁷O of atom 144", "is": "the most changed O within 4 Å", "neighbours_(and_how_many_O_each_metal_has)": "Ga at 1.86 Å (5 O), Zn at 1.96 Å (4 O), In at 2.08 Å (6 O)", "from_the_defect_Å": 2.16, "in_the_perfect_film": "Ga at 1.83 Å (4 O), Zn at 2.08 Å (4 O), In at 2.18 Å (6 O), In at 2.35 Å (6 O)", "moved_from_there_Å": 0.8, "in_the_perfect_film_in_r²SCAN": {"C_Q_MHz": 2.81, "η": 0.48}, "C_Q_MHz": {"r²SCAN": 3.63, "LAK": 3.31, "HSE06": 3.88}, "η": {"r²SCAN": 0.47, "LAK": 0.55, "HSE06": 0.43}}, {"nucleus": "¹¹⁵In of atom 11", "is": "the most changed metal within 4 Å", "neighbours": "O at 2.09, 2.11, 2.12, 2.15 and 2.20 Å; nearest metal Zn at 3.01 Å", "from_the_defect_Å": 2.45, "in_the_perfect_film": "O at 2.13, 2.13, 2.15, 2.17, 2.24 and 2.29 Å; nearest metal Zn at 2.97 Å", "moved_from_there_Å": 0.33, "in_the_perfect_film_in_r²SCAN": {"C_Q_MHz": 156, "η": 0.91}, "C_Q_MHz": {"r²SCAN": 283, "LAK": 278, "HSE06": 301}, "η": {"r²SCAN": 0.73, "LAK": 0.74, "HSE06": 0.74}}], "other_atoms_within_4_Å": {"columns": "the atom (and its neighbours), its distance from the defect in Å, C_Q in MHz in the perfect film in r²SCAN, the same here in r²SCAN, LAK and HSE06, and η here in r²SCAN", "rows": ["In 6 (5 O) 2.17 -266 -339 -334 -363 0.43", "O 165 (In4) 2.55 1.72 -3.40 -3.24 -3.53 0.48", "O 163 (In2GaZn) 2.71 4.48 3.06 2.82 3.23 0.76", "O 91 (InGaZn2) 2.77 -1.97 -2.85 -2.82 -2.98 0.50", "Ga 37 (5 O, was 4 O) 2.99 14.0 13.5 13.6 14.1 0.30", "O 93 (In2GaZn, was InGaZn) 3.07 4.04 -1.94 -1.84 -2.06 0.95", "O 125 (In2Zn, was In2Zn2) 3.08 2.96 -4.25 -4.11 -4.40 0.92", "O 123 (In2GaZn, was InGaZn2) 3.08 -2.65 -1.71 -1.66 -1.79 0.68", "Ga 43 (4 O) 3.09 13.1 10.5 10.7 10.8 0.61", "O 119 (InGa2Zn) 3.11 4.33 -3.82 -3.67 -3.92 0.84", "In 21 (6 O) 3.28 221 252 250 265 0.72", "Zn 61 (4 O) 3.41 -24.8 17.5 17.9 17.8 0.56", "Zn 51 (4 O) 3.42 -23.2 26.4 27.0 27.1 0.85", "O 159 (In3Zn) 3.42 1.68 1.73 1.61 1.90 0.90", "O 99 (InGaZn) 3.53 4.81 4.42 3.95 4.71 0.43", "Zn 55 (4 O, was 5 O) 3.53 -36.6 -27.4 -27.8 -28.6 0.59", "O 166 (In3Ga) 3.93 3.39 3.19 2.94 3.37 0.43", "O 128 (In3Zn) 4.00 -2.17 1.90 1.77 1.95 0.73"]}, "run_times": ["r²SCAN ground state, with core levels and field gradients, in VASP, 2 runs (167 to 168 atoms): 426 to 607 s each on 16 vCPUs (AMD EPYC, Intel Xeon).", "LAK ground state, with core levels and field gradients, in VASP (167 atoms): 644 s on 16 vCPUs (Intel Xeon).", "HSE06 ground state, with core levels and field gradients, in VASP (167 atoms): 4,510 s on 16 vCPUs (AMD EPYC)."]}